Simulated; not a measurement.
{"reaction": "SnCl3(NHMe) → SnCl3 + NHMe", "what": "Loss of NHMe from trichloro(methylamido)tin as a radical, in the gas", "ligands": {"NHMe": "methylamido"}, "about": "Each species is calculated as one uncharged molecule in vacuum, in its lowest form found, whatever its form in a real solid, liquid or vapour. Molecules are chosen to fill series, and some have never been made.", "series": ["Loss of NHMe from MCl3(NHMe) as a radical, in the gas", "Loss of X from SnCl3X as a radical, in the gas", "Loss of NHMe from Sn(NHMe)Z3 as a radical, in the gas"], "method": {"program": "The DFT code, in Gaussian basis sets, with all electrons and scalar relativity (X2C).", "structures": "Shapes, conformers and spins were searched with the learned potential OrbMol-v2. The lowest few of each spin were then relaxed in PBE0-D3(BJ), which also gave the harmonic vibrations. That used x2c-TZVPPall on C and H, and the energies' basis on other atoms.", "energies": "Single points on those structures, each with a search for lower electronic states, in x2c-TZVPPall (quadruple zeta from K on) with added diffuse functions, and with no counterpoise correction. Open shells are unrestricted, and so is a singlet where that lowers it. Each species has the spin that is lowest in ωB97M-V, which is the main method. ωB97M(2) is a double hybrid.", "CCSD(T)": "On restricted Hartree–Fock orbitals, in x2c-TZVPPall, plus MP2's change on going to x2c-QZVPPall with added diffuse functions. Hf to Hg instead have cc-pwCVTZ-PP and cc-pwCVQZ-PP, with core potentials. The valence is correlated, with any shells just under it, and the rest is frozen. It isn't extrapolated to a complete basis.", "thermal_terms": "An ideal gas at 1 bar, of rigid rotors with PBE0-D3(BJ)'s unscaled harmonic vibrations. The entropy of modes under about 100 cm⁻¹ is damped by Grimme's formula. Only one conformer counts, so entropies and free energies of floppy molecules are rough. All the methods share these terms, and the spin–orbit shift.", "charges_and_bond_orders": "Intrinsic charges and spin populations come from the DFT code's own form of intrinsic atomic orbitals, and bond orders are Wiberg–Mayer indices in similar orbitals.", "spin_orbit_coupling": "Its shift is that of self-consistent two-component PBE0, in a triple-zeta basis with spin–orbit core potentials on heavy atoms. A light degenerate radical has its first-order lowering instead, and a free F, Cl or Br atom has its hydride's shift plus that lowering (an atom's from the DFT code's built-in PBE atom)."}, "check_against_measurements": "This reaction counts as unchecked, as the check had too few cases like it. On 36 measured main-group bond enthalpies (nearly all to H, halogens or alkyls, and none of them to Ga or In), ωB97M-V is off by a mean of 10 kJ/mol (3.1%), and passes the marks that were set beforehand.", "check_of_the_search": "Of 139 random reactions that were searched again, with 2.5 times the effort and other random starts, 0 of 263 species and 2 of 32 saddles came out over 4 kJ/mol lower. The largest fall in a barrier was 41 kJ/mol (13%). The reaction enthalpies moved by a mean of 0.1 kJ/mol (0.04%). That leaves out 1 whose repeat hadn't ended.", "products_less_reactants": {"enthalpy_at_298_K_kJ_per_mol": {"ωB97M-V": 267.1, "PBE0-D3(BJ)": 252.8, "r²SCAN-D4": 239.7, "ωB97M(2)": 279.0, "CCSD(T)": 276.4}, "agreement": "The 5 values agree on its sign. They span 39 kJ/mol, or 15% of ωB97M-V's.", "its_parts_kJ_per_mol": {"ωB97M-V electronic energy": 279.9, "spin–orbit shift": -0.2, "PBE0-D3(BJ) zero-point energy": -14.4, "heating to 298 K": 1.8}, "PBE0-D3(BJ)_entropy_at_298_K_J_per_mol_K": 168, "ωB97M-V_Gibbs_energy_at_1_bar_kJ_per_mol": {"298 K": 217, "500 K": 182, "700 K": 147}, "D3(BJ)_dispersion's_part_of_PBE0's_value_kJ_per_mol": 10.6}, "the_broken_bond_in_PBE0-D3(BJ)": {"ligand": "NHMe", "distances_Å": {"Sn–N": 1.993}, "bond_order": 0.85, "relaxed_force_constant_N_per_m": 277, "ligand's_intrinsic_charge_e": -0.29, "ligand's_Bader_charge_e": -0.43, "electronic_energy_to_part_the_unrelaxed_fragments_kJ_per_mol": 271, "their_relaxation_afterwards_kJ_per_mol": {"the rest": -2, "the ligand": -5}}, "ceilings_on_the_rate": {"method": "A rough ceiling, as no path was searched: the equilibrium constant, times the rate at which the two products would rejoin if every collision of hard spheres 5 Å across did so, and at most kT/h. A barrier to rejoining, a change of spin or the need to line up makes the real rate lower, perhaps by powers of ten. It's the forward rate alone, in the high-pressure limit, so a small molecule at a reactor's pressure can be far slower, and a surface far faster. The rates aren't checked against measurements, and an error of 10 kJ/mol changes one 8-fold at 300 °C. The methods share their entropies, whose error can be tenfold too, and isn't in the spread.", "200 °C": {"log10_of_the_rate_per_s": {"ωB97M-V": -10.7, "PBE0-D3(BJ)": -9.1, "r²SCAN-D4": -7.7, "ωB97M(2)": -12.0, "CCSD(T)": -11.7}, "spread_across_methods_in_powers_of_ten": 4.3, "in_ωB97M-V": {"set_by": "the products' parting", "ΔH_kJ_per_mol": 266, "log10_of_the_prefactor_of_exp(−ΔH/RT)_per_s": 18.6}}, "300 °C": {"log10_of_the_rate_per_s": {"ωB97M-V": -5.6, "PBE0-D3(BJ)": -4.3, "r²SCAN-D4": -3.1, "ωB97M(2)": -6.6, "CCSD(T)": -6.4}, "spread_across_methods_in_powers_of_ten": 3.6, "in_ωB97M-V": {"set_by": "the products' parting", "ΔH_kJ_per_mol": 265, "log10_of_the_prefactor_of_exp(−ΔH/RT)_per_s": 18.5}}, "400 °C": {"log10_of_the_rate_per_s": {"ωB97M-V": -2.0, "PBE0-D3(BJ)": -0.8, "r²SCAN-D4": 0.2, "ωB97M(2)": -2.9, "CCSD(T)": -2.7}, "spread_across_methods_in_powers_of_ten": 3.0, "in_ωB97M-V": {"set_by": "the products' parting", "ΔH_kJ_per_mol": 263, "log10_of_the_prefactor_of_exp(−ΔH/RT)_per_s": 18.5}}}, "species": [{"species": "SnCl3(NHMe)", "name": "trichloro(methylamido)tin", "formula": "CH4Cl3NSn", "spin": "singlet", "starts_relaxed": {"by the learned potential": 16, "by DFT, until clearly higher": 2}, "in_PBE0-D3(BJ)": {"bonds_to_the_centre": [{"ligand": "Cl", "count": 2, "distances_Å": {"Sn–Cl": 2.299}, "bond_order": 0.85, "relaxed_force_constant_N_per_m": 242, "ligand's_intrinsic_charge_e": -0.35}, {"ligand": "Cl", "count": 1, "distances_Å": {"Sn–Cl": 2.316}, "bond_order": 0.8, "relaxed_force_constant_N_per_m": 224, "ligand's_intrinsic_charge_e": -0.37}, {"ligand": "NHMe", "count": 1, "distances_Å": {"Sn–N": 1.993}, "bond_order": 0.85, "relaxed_force_constant_N_per_m": 277, "ligand's_intrinsic_charge_e": -0.29}], "angles_degrees": {"Cl–Sn–Cl": [106, 108, 110], "Cl–Sn–N": [108, 109, 115]}, "centre's_charge_e": {"intrinsic": 1.36, "Bader": 2.09}, "dipole_moment_D": 2.81, "highest_filled_level_eV": -7.75, "orbital_gap_eV": 5.37, "zero_point_energy_kJ_per_mol": 151.3, "entropy_at_298_K_J_per_mol_K": 425, "strongest_harmonic_infrared_bands_[cm⁻¹,km/mol]": [[385, 61], [396, 71], [497, 78], [1108, 67], [3020, 55]], "atoms_Å": "Sn 0.000 0.000 0.000; Cl -0.475 1.957 -1.108; Cl 0.638 0.525 2.164; Cl 1.801 -1.054 -0.967; C -1.545 -2.479 0.582; N -1.579 -1.210 -0.136; H -0.626 -3.012 0.336; H -2.377 -3.101 0.244; H -1.606 -2.386 1.671; H -2.443 -0.706 0.016"}}, {"species": "SnCl3", "name": "tin trichloride", "formula": "Cl3Sn", "spin": "doublet", "⟨S²⟩_in_ωB97M-V": 0.755, "starts_relaxed": {"by the learned potential": 16, "by DFT, until clearly higher": 3}, "in_PBE0-D3(BJ)": {"bonds_to_the_centre": [{"ligand": "Cl", "count": 3, "distances_Å": {"Sn–Cl": 2.331}, "bond_order": 0.89, "relaxed_force_constant_N_per_m": 207, "ligand's_intrinsic_charge_e": -0.33}], "angles_degrees": {"Cl–Sn–Cl": [108]}, "centre's_charge_e": {"intrinsic": 1.0, "Bader": 1.58}, "centre's_intrinsic_spin_population": 0.59, "dipole_moment_D": 1.97, "highest_filled_level_eV": -7.72, "orbital_gap_eV": 2.65, "zero_point_energy_kJ_per_mol": 8.3, "entropy_at_298_K_J_per_mol_K": 348, "strongest_harmonic_infrared_bands_[cm⁻¹,km/mol]": [[118, 6], [345, 10], [366, 146]], "atoms_Å": "Sn 0.000 0.000 0.000; Cl -1.473 1.237 1.317; Cl 0.089 1.012 -2.099; Cl 2.119 0.175 0.958"}}, {"species": "NHMe", "name": "methylaminyl radical", "formula": "CH4N", "smiles": "C[NH]", "spin": "doublet", "⟨S²⟩_in_ωB97M-V": 0.754}], "run_times": ["search over shapes, conformers and spins, with the learned potential OrbMol-v2, 3 runs (4 to 10 atoms): 15 to 40 s each on 4 vCPUs (AMD EPYC).", "PBE0-D3(BJ) relaxations and vibrations, in the DFT code, 3 runs (4 to 10 atoms): 23 to 425 s each on 4 vCPUs (AMD EPYC).", "single points in four functionals, with PBE0's charges and bond orders, in the DFT code, 3 runs (4 to 10 atoms): 20 to 161 s each on 4 vCPUs (AMD EPYC).", "PBE0 single points without and with spin–orbit coupling, in the DFT code, 3 runs (4 to 10 atoms): 8 to 43 s each on 4 vCPUs (AMD EPYC).", "CCSD(T) in a triple-zeta basis, and MP2 in a quadruple-zeta one, in the DFT code (10 atoms): 68 s on 16 vCPUs (AMD EPYC).", "CCSD(T) in a triple-zeta basis, and MP2 in a quadruple-zeta one, in the DFT code (4 atoms): 57 s on 8 vCPUs (AMD EPYC).", "CCSD(T) in a triple-zeta basis, and MP2 in a quadruple-zeta one, in the DFT code (6 atoms): 11 s on 4 vCPUs (AMD EPYC).", "PBE0-D3(BJ) single points of the two unrelaxed fragments, in the DFT code (4 atoms): 7 s on 4 vCPUs (AMD EPYC)."]}